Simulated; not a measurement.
{"formula": "Ba5Sb4", "space_group": "Cmce", "property": "refractive index and optical absorption", "method": {"name": "r²SCAN+rVV10 by independent particles, moved to HSE06's gap, without excitons, local fields, phonons or spin–orbit coupling", "program": "dft", "known_error": "In our tests on 54 crystals with direct gaps over 1.2 eV, it missed the refractive index measured below the gap by 3% on average, while Abbe numbers were about a quarter too high, and absorption near the edge was often only half the measured."}, "notes": ["Local fields, which are strong in a molecule or a molecular ion, would lower the index most along its bonds, and can halve the birefringence. If p, d or f levels of Sb form a band edge, spin–orbit coupling mixes them, which can brighten a weak or forbidden transition, though not one that parity forbids, and can shrink the spread between polarisations.", "Coordinates of k are in the reciprocal axes of the conventional cell."], "caution": "Some of these results are doubtful; see the notes after them.", "values": {"refractive_index_at_long_wavelengths": 3.09, "electronic_permittivity": 9.57, "refractive_index_at_589_nm": 4.27, "refractive_index_at_589_nm_by_polarisation": {"along a": 4.17, "along b": 4.03, "along c": 4.58}, "birefringence_at_long_wavelengths": 0.039, "birefringence_at_589_nm": 0.551, "abbe_number": null, "onset_of_direct_absorption_at_1_per_μm_eV": 1.2, "onset_above_band_gap_eV": 0.47, "onset_of_direct_absorption_at_10_per_μm_eV": 1.7, "direct_absorption_at_589_nm_per_μm": 19, "efficiency_of_an_ideal_solar_cell_0.5_μm_thick_by_direct_absorption_percent": 16.5}, "structure": {"cell": {"a": 17.788, "b": 9.055, "c": 9.102}, "sites": [["Ba", "4a", 0, 0, 0], ["Ba", "16g", 0.1462, 0.1697, 0.3342], ["Sb", "8d", 0.1988, 0, 0], ["Sb", "8f", 0, 0.1128, 0.6127]], "relaxed_in": "r²SCAN+rVV10", "starting_structure": "a calculated one from the Materials Project"}, "ground_state": {"method": "r²SCAN+rVV10", "program": "dft", "energy_above_hull_meV_per_atom": 0, "magnetic_order": "none"}, "notes_on_the_results": {"notes": ["Every transition is moved up by 0.30 eV, which makes the least direct gap 1.11 eV, as in HSE06. The band gap in HSE06 is 0.73 eV, and without phonons nothing is absorbed between the two.", "The transition across r²SCAN+rVV10's least direct gap, at a point near k = (0.08, 0.36, 0.02), is forbidden or nearly so: its Kane energy 2|p|²/m is under 0.01 eV. The first transition at that point whose mean Kane energy is 1 eV or more lies 1.74 eV higher.", "Some polarisation reaches 1 per μm at 1.18 eV, and at 1.26 eV all of them do, a spread of 0.08 eV. By axis, it is first reached at 1.18 eV along a, 1.22 eV along b and 1.26 eV along c.", "Up to 8 eV, the mean ε₂, smoothed by 0.1 eV, has peaks of 9.9 at 2.3 eV, 12 at 3.2 eV and 10 at 3.9 eV.", "Light of 589 nm lies above the direct gap, so the index there is the real part of a complex one, which we haven't tested and which can change fast with the wavelength. The mean index doesn't rise from 656 nm to 486, where it is 3.59 and 3.23, so it has no Abbe number.", "Sunlight (AM1.5G) offers 59.1 mA/cm² above the band gap of 0.73 eV, of which a film 500 nm thick on a mirror, with no reflection at its front, absorbs 40.7 by direct transitions. With only the radiative loss of a perfect absorber with that gap, a film's efficiency would be 16.5%. With so indirect a gap a real film also absorbs with a phonon's help, as silicon does, and could be far more efficient.", "Spin–orbit coupling, which is left out, narrows the least direct gap by 0.07 eV, and may move the onsets by as much.", "The onsets share the error of HSE06's gap. In our tests on 27 semiconductors to which it gave under 1 eV, HSE06 missed the measured gap by 0.2 eV on average.", "The remaining notes are on the crystal's structure and ground state.", "The crystal's relaxation began in space group Pnma with 36 atoms in the primitive cell, and ended within 0.03 Å of the higher symmetry of space group Cmce.", "In r²SCAN+rVV10, a gap as narrow as this crystal's is often half the real one, or less."]}, "run_times": {"this_property": ["HSE06 single point with band energies (18 atoms, 3×3×3 k-mesh, bands at 9 k-points): 36 s on 32 vCPUs (AMD EPYC).", "r²SCAN+rVV10 single point with independent-particle optics (18 atoms, 48 k-points, 24-point k-mesh for the optics, 282 bands, k·p interpolation between the k-points): 65 s on 16 vCPUs (AMD EPYC).", "r²SCAN+rVV10 single point with independent-particle optics (18 atoms, 48 k-points, 1 k-point for the optics, 82 empty bands): 46 s on 16 vCPUs (AMD EPYC).", "Together these used 49 vCPU-minutes."]}}